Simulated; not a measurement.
{"series": "Guests making the same hops into vacancies of amorphous Ta₃₆Si₁₄N₅₀: hop 1, between sites of Ta", "what_changes": "the guest", "about": "These values are gathered from the members' own records, and the series may have further members that aren't given here. A pair of members is compared in the methods that have both. The methods disagree on it if two put it in opposite orders, each by more than any stated margin, and it's otherwise too close to tell if one is within that margin. Signs are counted likewise. A percentage is null where the mean size is within the margin. Agreement between methods doesn't show that they're right.", "quantities": [{"quantity": "the energy of putting the guest on that site, against both elements, in eV", "methods_and_checks": ["Plane-wave PAW DFT, on paths that a learned potential proposed, in cells of 100 to 120 atoms that learned potentials quenched. The other methods are single points on them, and PBEsol's and RPBE's are scaled to their own volumes. This sort of host hasn't been checked. In metallic glasses, changes between guests in the main method's mean activation over the host's own atom missed those in measured activation energies of diffusion by 105% of their size. Sites differ, and one guest's barriers in one host scatter by a median 60% of their mean."], "members": [{"member": "Li", "r²SCAN": -0.47, "PBEsol": 0.03, "RPBE": -0.48}, {"member": "Be", "r²SCAN": 0.35, "PBEsol": 0.68, "RPBE": 0.3}, {"member": "B", "r²SCAN": 1.44, "PBEsol": 1.53, "RPBE": 1.21}, {"member": "Na", "r²SCAN": 0.89, "PBEsol": 1.49, "RPBE": 1.02}, {"member": "Mg", "r²SCAN": -0.22, "PBEsol": 0.22, "RPBE": -0.09}, {"member": "Al", "r²SCAN": -0.21, "PBEsol": 0.06, "RPBE": -0.09}, {"member": "Si", "r²SCAN": 1.04, "PBEsol": 0.89, "RPBE": 1.02}, {"member": "P", "r²SCAN": 2.03, "PBEsol": 1.75, "RPBE": 1.98}, {"member": "K", "r²SCAN": 2.9, "PBEsol": 3.19, "RPBE": 3.14}, {"member": "Ti", "r²SCAN": -1.29, "PBEsol": -1.16, "RPBE": -1.14}, {"member": "V", "r²SCAN": -0.57, "PBEsol": -0.15, "RPBE": -0.31}, {"member": "Cr"}, {"member": "Mn"}, {"member": "Fe"}, {"member": "Co"}, {"member": "Ni"}, {"member": "Cu", "r²SCAN": 1.51, "PBEsol": 1.79, "RPBE": 1.48}, {"member": "Zn", "r²SCAN": 1.48, "PBEsol": 1.77, "RPBE": 1.47}, {"member": "Ga", "r²SCAN": 1.28, "PBEsol": 1.44, "RPBE": 1.33}, {"member": "Ge", "r²SCAN": 2.14, "PBEsol": 1.98, "RPBE": 2.0}, {"member": "Y", "r²SCAN": -0.55, "PBEsol": -0.26, "RPBE": -0.42}, {"member": "Zr", "r²SCAN": -0.72, "PBEsol": -0.54, "RPBE": -0.61}, {"member": "Nb", "r²SCAN": 0.03, "PBEsol": 0.03, "RPBE": 0.01}, {"member": "Mo", "r²SCAN": 0.67, "PBEsol": 0.66, "RPBE": 0.63}, {"member": "Ru", "r²SCAN": 0.8, "PBEsol": 0.97, "RPBE": 0.87}, {"member": "Rh", "PBEsol": 1.2, "RPBE": 1.07}, {"member": "Pd", "r²SCAN": 1.22, "PBEsol": 1.42, "RPBE": 1.18}, {"member": "Ag", "r²SCAN": 2.58, "PBEsol": 2.81, "RPBE": 2.49}, {"member": "In", "r²SCAN": 2.47, "PBEsol": 2.71, "RPBE": 2.6}, {"member": "Sn", "r²SCAN": 3.13, "PBEsol": 3.24, "RPBE": 3.07}, {"member": "Sb", "r²SCAN": 3.81, "PBEsol": 3.57, "RPBE": 3.64}, {"member": "La", "note": "The host seems to have settled around this guest, and that gain would count as the guest's."}, {"member": "Hf", "r²SCAN": -0.73, "PBEsol": -0.62, "RPBE": -0.63}, {"member": "W", "r²SCAN": 1.08, "PBEsol": 0.96, "RPBE": 0.99}, {"member": "Re", "r²SCAN": 1.12, "PBEsol": 1.23, "RPBE": 1.13}, {"member": "Ir", "r²SCAN": 1.57, "PBEsol": 1.63, "RPBE": 1.53}, {"member": "Pt", "r²SCAN": 1.36, "PBEsol": 1.57, "RPBE": 1.34}, {"member": "Au", "r²SCAN": 2.77, "PBEsol": 2.82, "RPBE": 2.64}, {"member": "Bi", "r²SCAN": 4.61, "PBEsol": 4.19, "RPBE": 4.28}]}, {"quantity": "the guest's binding to the vacancy, positive where they attract, in eV", "methods_and_checks": ["Plane-wave PAW DFT, on paths that a learned potential proposed, in cells of 100 to 120 atoms that learned potentials quenched. The other methods are single points on them, and PBEsol's and RPBE's are scaled to their own volumes. This sort of host hasn't been checked. In metallic glasses, changes between guests in the main method's mean activation over the host's own atom missed those in measured activation energies of diffusion by 105% of their size. Sites differ, and one guest's barriers in one host scatter by a median 60% of their mean."], "members": [{"member": "Li", "note": "The guest's places with and without the vacancy are 2.8 Å apart, so the difference between two sites would count as binding."}, {"member": "Be", "note": "The guest's places with and without the vacancy are 1.4 Å apart, so the difference between two sites might count as binding."}, {"member": "B", "note": "The guest's places with and without the vacancy are 1.5 Å apart, so the difference between two sites might count as binding."}, {"member": "Na", "note": "The guest's places with and without the vacancy are 2.4 Å apart, so the difference between two sites would count as binding."}, {"member": "Mg", "note": "The guest's places with and without the vacancy are 2.8 Å apart, so the difference between two sites would count as binding."}, {"member": "Al", "note": "Its record lists a doubt.", "r²SCAN": -0.48, "PBEsol": -0.34, "RPBE": -0.34}, {"member": "Si", "r²SCAN": 0.0, "PBEsol": -0.06, "RPBE": 0.01}, {"member": "P", "note": "The guest's places with and without the vacancy are 1.3 Å apart, so the difference between two sites might count as binding."}, {"member": "K", "note": "The guest's places with and without the vacancy are 1.4 Å apart, so the difference between two sites might count as binding."}, {"member": "Ti", "r²SCAN": -0.28, "PBEsol": -0.26, "RPBE": -0.24}, {"member": "V", "r²SCAN": -0.86, "PBEsol": -0.7, "RPBE": -0.74}, {"member": "Cr"}, {"member": "Mn"}, {"member": "Fe"}, {"member": "Co"}, {"member": "Ni"}, {"member": "Cu", "note": "The guest's places with and without the vacancy are 1.8 Å apart, so the difference between two sites would count as binding."}, {"member": "Zn", "note": "The guest's places with and without the vacancy are 2.8 Å apart, so the difference between two sites would count as binding."}, {"member": "Ga", "r²SCAN": -0.38, "PBEsol": -0.26, "RPBE": -0.19}, {"member": "Ge", "r²SCAN": -0.04, "PBEsol": -0.03, "RPBE": -0.01}, {"member": "Y", "note": "The guest's places with and without the vacancy are 2.4 Å apart, so the difference between two sites would count as binding."}, {"member": "Zr", "r²SCAN": 0.43, "PBEsol": 0.53, "RPBE": 0.44}, {"member": "Nb", "r²SCAN": -0.14, "PBEsol": -0.17, "RPBE": -0.15}, {"member": "Mo", "note": "Its record lists a doubt.", "r²SCAN": -0.82, "PBEsol": -0.81, "RPBE": -0.76}, {"member": "Ru", "note": "Beside the vacancy the guest led to an arrangement that is lower for the host's own atom too, and that gain would count as binding."}, {"member": "Rh", "note": "The guest's places with and without the vacancy are 2.1 Å apart, so the difference between two sites would count as binding."}, {"member": "Pd", "note": "Its record lists a doubt.", "r²SCAN": -0.98, "PBEsol": -0.73, "RPBE": -0.75}, {"member": "Ag", "note": "The guest's places with and without the vacancy are 1.5 Å apart, so the difference between two sites might count as binding."}, {"member": "In", "note": "The guest's places with and without the vacancy are 1.3 Å apart, so the difference between two sites might count as binding."}, {"member": "Sn", "note": "Its record lists a doubt.", "r²SCAN": 0.85, "PBEsol": 1.02, "RPBE": 0.87}, {"member": "Sb", "note": "The pair falls from its start with hardly any barrier, so that is no resting place."}, {"member": "La", "note": "The host seems to have settled around this guest, and that gain would count as the guest's."}, {"member": "Hf", "r²SCAN": 0.51, "PBEsol": 0.51, "RPBE": 0.48}, {"member": "W", "note": "Beside the vacancy the guest led to an arrangement that is lower for the host's own atom too, and that gain would count as binding."}, {"member": "Re", "note": "Its record lists a doubt.", "r²SCAN": -1.21, "PBEsol": -1.02, "RPBE": -1.06}, {"member": "Ir", "note": "Its record lists a doubt.", "r²SCAN": 0.07, "PBEsol": -0.04, "RPBE": 0.0}, {"member": "Pt", "note": "Beside the vacancy the guest led to an arrangement that is lower for the host's own atom too, and that gain would count as binding."}, {"member": "Au", "note": "The guest's places with and without the vacancy are 1.5 Å apart, so the difference between two sites might count as binding."}, {"member": "Bi", "note": "The guest's places with and without the vacancy are 1.3 Å apart, so the difference between two sites might count as binding."}]}, {"quantity": "the hop's barrier, in eV", "methods_and_checks": ["Plane-wave PAW DFT, on paths that a learned potential proposed, in cells of 100 to 120 atoms that learned potentials quenched. The other methods are single points on them, and PBEsol's and RPBE's are scaled to their own volumes. This sort of host hasn't been checked. In metallic glasses, changes between guests in the main method's mean activation over the host's own atom missed those in measured activation energies of diffusion by 105% of their size. Sites differ, and one guest's barriers in one host scatter by a median 60% of their mean."], "members": [{"member": "Li", "note": "From both sites the guest relaxed to within 1 Å of one place, so it makes no hop between them."}, {"member": "Be", "note": "The guest hardly rests at its start, as its path rises by under 0.05 eV, on the band or in the single points."}, {"member": "B", "note": "Its record lists a doubt.", "r²SCAN": 0.71, "PBEsol": 0.67, "RPBE": 0.62}, {"member": "Na", "note": "From both sites the guest relaxed to within 1 Å of one place, so it makes no hop between them."}, {"member": "Mg", "note": "From both sites the guest relaxed to within 1 Å of one place, so it makes no hop between them."}, {"member": "Al", "note": "Its record lists a doubt.", "r²SCAN": 0.19, "PBEsol": 0.26, "RPBE": 0.2}, {"member": "Si", "r²SCAN": 0.9, "PBEsol": 0.94, "RPBE": 0.91}, {"member": "P", "r²SCAN": 1.89, "PBEsol": 1.41, "RPBE": 1.75}, {"member": "K", "note": "From both sites the guest relaxed to within 1 Å of one place, so it makes no hop between them."}, {"member": "Ti", "r²SCAN": 0.67, "PBEsol": 0.75, "RPBE": 0.62}, {"member": "V", "r²SCAN": 0.7, "PBEsol": 0.95, "RPBE": 0.73}, {"member": "Cr"}, {"member": "Mn"}, {"member": "Fe"}, {"member": "Co"}, {"member": "Ni"}, {"member": "Cu", "note": "Its record lists a doubt.", "r²SCAN": 0.08, "PBEsol": 0.05, "RPBE": 0.08}, {"member": "Zn", "note": "From both sites the guest relaxed to within 1 Å of one place, so it makes no hop between them."}, {"member": "Ga", "r²SCAN": 0.46, "PBEsol": 0.43, "RPBE": 0.46}, {"member": "Ge", "r²SCAN": 1.05, "PBEsol": 0.81, "RPBE": 0.81}, {"member": "Y", "note": "From both sites the guest relaxed to within 1 Å of one place, so it makes no hop between them."}, {"member": "Zr", "r²SCAN": 0.28, "PBEsol": 0.29, "RPBE": 0.34}, {"member": "Nb", "r²SCAN": 0.71, "PBEsol": 0.73, "RPBE": 0.71}, {"member": "Mo", "note": "Its record lists a doubt.", "r²SCAN": 1.18, "PBEsol": 1.14, "RPBE": 1.2}, {"member": "Ru", "r²SCAN": 1.29, "PBEsol": 1.3, "RPBE": 1.13}, {"member": "Rh", "note": "Its record lists a doubt.", "r²SCAN": 1.56, "PBEsol": 1.29, "RPBE": 1.52}, {"member": "Pd", "note": "Its record lists a doubt.", "r²SCAN": 0.35, "PBEsol": 0.47, "RPBE": 0.25}, {"member": "Ag", "note": "From both sites the guest relaxed to within 1 Å of one place, so it makes no hop between them."}, {"member": "In", "note": "Its record lists a doubt.", "r²SCAN": 0.6, "PBEsol": 0.64, "RPBE": 0.72}, {"member": "Sn", "note": "Its record lists a doubt.", "r²SCAN": 0.3, "PBEsol": 0.41, "RPBE": 0.4}, {"member": "Sb", "note": "The guest hardly rests at its start, as its path rises by under 0.05 eV, on the band or in the single points."}, {"member": "La", "note": "From both sites the guest relaxed to within 1 Å of one place, so it makes no hop between them."}, {"member": "Hf", "r²SCAN": 0.5, "PBEsol": 0.48, "RPBE": 0.52}, {"member": "Ta", "r²SCAN": 1.01, "PBEsol": 0.99, "RPBE": 1.01}, {"member": "W", "r²SCAN": 1.71, "PBEsol": 1.59, "RPBE": 1.6}, {"member": "Re", "note": "Its record lists a doubt.", "r²SCAN": 1.75, "PBEsol": 1.66, "RPBE": 1.7}, {"member": "Ir", "note": "Its record lists a doubt.", "r²SCAN": 1.92, "PBEsol": 1.81, "RPBE": 1.54}, {"member": "Pt", "note": "Its record lists a doubt.", "r²SCAN": 1.51, "PBEsol": 1.44, "RPBE": 1.36}, {"member": "Au", "note": "Its record lists a doubt.", "r²SCAN": 0.47, "PBEsol": 0.41, "RPBE": 0.42}, {"member": "Bi", "note": "From both sites the guest relaxed to within 1 Å of one place, so it makes no hop between them."}]}, {"quantity": "the energy of forming the vacancy beside the guest and making the hop, over that for the host's own atom, in eV", "methods_and_checks": ["Plane-wave PAW DFT, on paths that a learned potential proposed, in cells of 100 to 120 atoms that learned potentials quenched. The other methods are single points on them, and PBEsol's and RPBE's are scaled to their own volumes. This sort of host hasn't been checked. In metallic glasses, changes between guests in the main method's mean activation over the host's own atom missed those in measured activation energies of diffusion by 105% of their size. Sites differ, and one guest's barriers in one host scatter by a median 60% of their mean."], "members": [{"member": "Li", "note": "From both sites the guest relaxed to within 1 Å of one place, so it makes no hop between them."}, {"member": "Be", "note": "The guest hardly rests at its start, as its path rises by under 0.05 eV, on the band or in the single points."}, {"member": "B", "note": "The guest's places with and without the vacancy are 1.5 Å apart, so the difference between two sites might count as binding."}, {"member": "Na", "note": "From both sites the guest relaxed to within 1 Å of one place, so it makes no hop between them."}, {"member": "Mg", "note": "From both sites the guest relaxed to within 1 Å of one place, so it makes no hop between them."}, {"member": "Al", "note": "Its record lists a doubt.", "r²SCAN": -0.34, "PBEsol": -0.39, "RPBE": -0.47}, {"member": "Si", "r²SCAN": -0.1, "PBEsol": 0.01, "RPBE": -0.12}, {"member": "P", "note": "The guest's places with and without the vacancy are 1.3 Å apart, so the difference between two sites might count as binding."}, {"member": "K", "note": "From both sites the guest relaxed to within 1 Å of one place, so it makes no hop between them."}, {"member": "Ti", "r²SCAN": -0.06, "PBEsol": 0.03, "RPBE": -0.16}, {"member": "V", "r²SCAN": 0.55, "PBEsol": 0.66, "RPBE": 0.45}, {"member": "Cr"}, {"member": "Mn"}, {"member": "Fe"}, {"member": "Co"}, {"member": "Ni"}, {"member": "Cu", "note": "The guest's places with and without the vacancy are 1.8 Å apart, so the difference between two sites would count as binding."}, {"member": "Zn", "note": "From both sites the guest relaxed to within 1 Å of one place, so it makes no hop between them."}, {"member": "Ga", "r²SCAN": -0.17, "PBEsol": -0.31, "RPBE": -0.36}, {"member": "Ge", "r²SCAN": 0.08, "PBEsol": -0.14, "RPBE": -0.2}, {"member": "Y", "note": "From both sites the guest relaxed to within 1 Å of one place, so it makes no hop between them."}, {"member": "Zr", "r²SCAN": -1.16, "PBEsol": -1.22, "RPBE": -1.11}, {"member": "Nb", "r²SCAN": -0.16, "PBEsol": -0.09, "RPBE": -0.16}, {"member": "Mo", "note": "Its record lists a doubt.", "r²SCAN": 1.0, "PBEsol": 0.97, "RPBE": 0.95}, {"member": "Ru", "note": "Beside the vacancy the guest led to an arrangement that is lower for the host's own atom too, and that gain would count as binding."}, {"member": "Rh", "note": "The guest's places with and without the vacancy are 2.1 Å apart, so the difference between two sites would count as binding."}, {"member": "Pd", "note": "Its record lists a doubt.", "r²SCAN": 0.33, "PBEsol": 0.21, "RPBE": -0.01}, {"member": "Ag", "note": "From both sites the guest relaxed to within 1 Å of one place, so it makes no hop between them."}, {"member": "In", "note": "The guest's places with and without the vacancy are 1.3 Å apart, so the difference between two sites might count as binding."}, {"member": "Sn", "note": "Its record lists a doubt.", "r²SCAN": -1.56, "PBEsol": -1.59, "RPBE": -1.49}, {"member": "Sb", "note": "The guest hardly rests at its start, as its path rises by under 0.05 eV, on the band or in the single points."}, {"member": "La", "note": "From both sites the guest relaxed to within 1 Å of one place, so it makes no hop between them."}, {"member": "Hf", "r²SCAN": -1.01, "PBEsol": -1.02, "RPBE": -0.98}, {"member": "W", "note": "Beside the vacancy the guest led to an arrangement that is lower for the host's own atom too, and that gain would count as binding."}, {"member": "Re", "note": "Its record lists a doubt.", "r²SCAN": 1.95, "PBEsol": 1.69, "RPBE": 1.75}, {"member": "Ir", "note": "Its record lists a doubt.", "r²SCAN": 0.84, "PBEsol": 0.86, "RPBE": 0.52}, {"member": "Pt", "note": "Beside the vacancy the guest led to an arrangement that is lower for the host's own atom too, and that gain would count as binding."}, {"member": "Au", "note": "The guest's places with and without the vacancy are 1.5 Å apart, so the difference between two sites might count as binding."}, {"member": "Bi", "note": "From both sites the guest relaxed to within 1 Å of one place, so it makes no hop between them."}]}]}